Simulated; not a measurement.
{"fragment": "Ta", "formula": "Ta", "covered_by": "Cl*, 8 in the cell, or 5.2 a nm²", "face": "TaSi₂(10-12)", "about": "Part of a network of reactions for the thermal atomic layer deposition of TaSi2 on itself. The slab was cut from the crystal at rev-vdW-DF2's lattice (a = 4.800, c = 6.586 Å), and is 7.6 Å thick, with its lowest 52% of atoms held and Si outermost. In rev-vdW-DF2 it had the lowest surface energy of 24 endings of 6 low-index faces that aren't polar, each in its smallest cell, at chemical potentials midway between those of the film's equilibria with its two neighbouring solids. In rev-vdW-DF2's tests of this slab with Cl, CO and an adatom, a finer k-mesh than the energies' moved an energy of adsorption by up to 0.009 eV (0.6%), a wider cell (where the site was the same) by 0.01 eV (0.7%), and more held layers by 0.06 eV (3.8%), where the percentages are of those energies' mean size.", "method": "Plane-wave PAW DFT in our DFT code. rev-vdW-DF2 made the structures and vibrations, from starts that learned potentials proposed, and r²SCAN+rVV10, optB88-vdW and RPBE are single points on those structures. optB88-vdW is close kin to rev-vdW-DF2, so their agreement shows little. RPBE has no dispersion, so it binds large fragments too weakly, to the slab and to each other. A star marks what is adsorbed. Energies are electronic, with no zero-point energy unless they say so. PET-MAD ran with D3 dispersion. The slab is Ta27Si60, with its lowest 45 atoms held, in a cell of 1.53 nm² by 22.5 Å, with a dipole correction. Its k-mesh is 2×2 shifted for structures and 3×3 shifted for energies, which are extrapolated from a Gaussian smearing of 0.2 eV. Each energy had a search for lower electronic states. rev-vdW-DF2's also tested for a magnet, and the other methods have spin only where it found one. In a bond or a structure the slab's atoms are marked (s) and the layer's (l), and z is from the slab's highest atom under the layer alone. Atoms count as bonded within 1.22 times the sum of their covalent radii plus 0.1 Å, and hollows of different stacking aren't told apart. Wavenumbers are with the slab held still, so by the reduced mass the stretch of a bond to one of its atoms is too low, by up to about half where that atom is much the lighter. The layer is held still too, so the stretch of a heavy atom's bond to one of its light atoms can be several times too low. The layer's copies are spectators, and whatever the equation names is added to them. Every structure has that same count, which stay whole on the slab but are arranged anew, and its energy is taken against the layer alone, as its own search arranged it, which needn't be the lowest way. What is added can squeeze the spectators into the rest of a small cell, which can cost more than on a wide face at this coverage. Only a metal atom that is added, bare or in a complex, may bond to spectators, and not if one of its ligands is their like. Any other bond to one counts as another species, and so as another step. Whether such a layer would form, or last at a process's temperature, isn't tested here.", "the_layer_alone_in_rev-vdW-DF2": {"copies_by_their_bonds": {"Cl to 1 Si and 1 Ta": 6, "Cl to 1 Si": 2}}, "known_errors": ["Against 9 binding energies of H, O and small molecules on Ru, Rh and Ir, derived from measurements, the mean absolute error was 0.33 eV (29% of the mean size) in rev-vdW-DF2, 0.49 (43%) in r²SCAN+rVV10, 0.33 (29%) in optB88-vdW and 0.29 (25%) in RPBE. In rev-vdW-DF2, all of them were too strong. RPBE's error is mostly that of NH₃ and two alkanes, which it binds too weakly or not at all. In rev-vdW-DF2, 7 differences between them of over 0.2 eV (0.61 on average) were 25% off, and 100% had the right sign. So rev-vdW-DF2 missed our pass mark (0.2 eV and 25%, with differences under 50% off and 85% right in sign). Trends between faces are barely tested. No measured case had a halogen, a precursor or a large ligand, or was on Mo or a compound.", "That check is of clean faces. Among spectators only two values were checked, water's binding among O on Ru and CO's barrier to burning among O on Rh (with 0.44 of a layer, against the measured 0.5), and the mean absolute error was 0.18 eV (20% of the mean size) in rev-vdW-DF2, 0.33 (37%) in r²SCAN+rVV10, 0.18 (21%) in optB88-vdW and 0.27 (30%) in RPBE. These are too few for a pass.", "A lower arrangement may exist. A fragment that is no step's reactant has seldom had such a start.", "Of 161 random states and tops on covered faces, a search twice as long from another seed found one lower by over 0.1 eV for 29 (18%), by 1.12 eV at most, and only a higher one for 25. It found one for 1 of the 2 that had none.", "In 14 random cases with no spin in the narrower cells, VASP's r²SCAN+rVV10 gave the saddles' heights over their two ends within 0.008 eV of this program's on average (1.0% of their mean size), and 0.04 eV at worst."], "search": "The learned potential PET-MAD relaxed 62 starts, and then 32 changes to the lowest. Some were set aside, as a spectator rose out of contact with the slab (52 starts). Another learned potential relaxed the lowest again. DFT relaxed 2 of the proposed structures.", "reaction": "Ta(solid) → Ta*", "its_energy_eV": {"covered": {"rev-vdW-DF2": 1.49, "r²SCAN+rVV10": 1.65, "optB88-vdW": 1.38, "RPBE": 1.5, "range": "0.27 eV, 18% of their mean size (0.27 eV without RPBE)", "signs": "agree"}, "clean": {"rev-vdW-DF2": 0.92, "r²SCAN+rVV10": 0.87, "optB88-vdW": 0.95, "RPBE": 0.74}}, "rise_from_the_clean_face_eV": {"rev-vdW-DF2": 0.57, "r²SCAN+rVV10": 0.78, "optB88-vdW": 0.43, "RPBE": 0.76, "range": "0.35 eV, 55% of their mean size (0.35 eV without RPBE)", "signs": "agree"}, "in_rev-vdW-DF2": {"bonded": "Ta to 4 Si and 2 Ta", "bonded_on_the_clean_face": "Ta to 5 Si and 2 Ta", "bonds_to_the_slab_Å": {"Ta1–Si(s)": [2.54, 2.55, 2.63, 2.67], "Ta1–Ta(s)": [2.56, 3.54]}, "bader_charge_e": 0.64, "work_function_eV": {"the_layer_alone": 4.99, "with_it": 4.9}, "wavenumbers_cm-1": "104 121 162", "to_the_nearest_spectators_Å": ["Ta1–Cl(l) 3.96", "Ta1–Cl(l) 4.65", "Ta1–Cl(l) 4.78"], "structure_Å": "Ta1 0.00 0.00 0.71; Ta(s) -0.53 -0.27 -1.78; Ta(s) 2.46 -1.50 -1.35; Si(s) 0.31 2.22 -0.66; Si(s) 0.19 -2.42 -0.41; Si(s) 2.26 0.74 -0.18; Si(s) -2.29 0.90 0.03; Cl(l) -0.87 -3.85 1.04; Cl(l) 4.02 2.31 0.41; Cl(l) 1.52 4.31 2.10"}, "notes_on_the_results": {"doubts": ["Ta*, with the layer, moves an atom of the slab by about 1.1 Å, so it doesn't simply lie on the face as that was cut."]}, "run_times": ["a search for a fragment's layers with the learned potential PET-MAD (108 atoms): 3,490 s on 16 vCPUs (AMD EPYC).", "anneals by molecular dynamics, and relaxations with a learned potential, and not DFT (95 atoms): 142 s on one shared H100.", "relaxations with a learned potential, and not DFT, 2 runs (95 to 96 atoms): 1 to 2 s each on one shared H100.", "rev-vdW-DF2 relaxation of a slab in our DFT code, 7 runs (95 to 96 atoms): 83 to 523 s each on 16 vCPUs (AMD EPYC, Intel Xeon).", "rev-vdW-DF2 single point on a slab in our DFT code, with a search for lower electronic states, 4 runs (95 to 96 atoms): 38 to 993 s each on 16 vCPUs (AMD EPYC, Intel Xeon).", "a search for a fragment's poses with the learned potential PET-MAD (88 atoms): 89 s on 16 vCPUs (AMD EPYC).", "a search for a fragment's poses among spectators with the learned potential PET-MAD (96 atoms): 459 s on 16 vCPUs (AMD EPYC).", "r²SCAN+rVV10 single point on a slab in our DFT code, with a search for lower electronic states, 2 runs (95 to 96 atoms): 179 to 228 s each on 16 vCPUs (AMD EPYC).", "optB88-vdW single point on a slab in our DFT code, with a search for lower electronic states, 2 runs (95 to 96 atoms): 66 to 72 s each on 16 vCPUs (AMD EPYC, Intel Xeon).", "RPBE single point on a slab in our DFT code, with a search for lower electronic states, 2 runs (95 to 96 atoms): 63 to 201 s each on 16 vCPUs (AMD EPYC, Intel Xeon).", "rev-vdW-DF2 force constants of an adsorbate by finite differences in our DFT code (96 atoms): 413 s on 16 vCPUs (Intel Xeon)."]}